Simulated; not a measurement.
{"formula": "Ag2Mo2O7", "space_group": "P-1", "property": "point defect", "of": {"defect": "Er on Ag's site", "site": ["Ag", "2i", 0.2266, 0.7286, 0.5428]}, "method": {"name": "r²SCAN supercell at one k-point, searched from several starting structures in PBEsol, corrected for its size, and set against HSE06's band edges, with the 4f electrons of Er held in the core, as many as Er³⁺ has", "program": "VASP 6.6.1, with our DFT code for the band edges and the permittivity, and pydefect 0.10.1 for the correction", "known_error": "This sort of defect wasn't checked systematically, but donors' levels deeper than 0.1 eV were 0.4 eV from measured ones on average, and anion vacancies' 0.6 eV; any level at which the 4f shell of Er gains or loses an electron is missing, and so is any charge that needs one; formation energies were 0.5 eV off for Schottky and Frenkel pairs, nearly all in halides, and a like calculation of neutral oxygen vacancies was 0.8 eV off."}, "notes": ["Charges from +2 to 0 were calculated, in a supercell of 88 atoms whose images lie 10.0 Å apart. There, at one mean-value k-point, away from Γ, VASP relaxed twelve defect structures with PBEsol, and then, with r²SCAN, the best at each charge that the defect held. A relaxation stops, often at its first step in the second functional, once it is predicted to gain under 4 meV more in the first or 8 meV in the second, and that gain is counted. One that runs out of steps may have up to 50 meV left. The size correction (after Kumagai and Oba) uses a static permittivity of 10 to 24 by axis. Of two sites it is on the one that is lowest at a charge of +2, by 0.13 eV in PBEsol. Its other charges were started only there, and on another site its levels may differ.", "The 4f electrons of Er are held in the core, so any band edge, level or trapping that they would bring is left out.", "Only the nearest neighbours are listed, so longer bonds may be left out. In such a compound of Mo, HSE06's gap may be too wide as well as too narrow, and the levels' depths err with it. The edges' error also passes into the formation energies of charged states, and of those with a shallow or localised carrier.", "The remaining notes are on the crystal's structure and ground state.", "r²SCAN puts Cu's and Ag's filled d levels too high, so such a compound's gap is typically 0.8 to 1.5 eV too narrow, and can close."], "caution": "Some of these results are doubtful; see the notes after them.", "values": {"host_band_gap_eV": 3.08, "stable_charges": [2, 1, 0], "further_charges_may_be_stable": true, "transition_levels": [{"charges": "+2/+1", "above_valence_band_eV": 2.15, "below_conduction_band_eV": 0.94, "kind": "electron localised at the defect"}, {"charges": "+1/0", "above_valence_band_eV": null, "below_conduction_band_eV": null}], "formation_energy_with_fermi_level_at_valence_band_top_eV": {"+2": -1.8, "+1": 0.35, "0": null}, "formation_energy_with_fermi_level_in_mid_gap_eV": 1.29, "growth_for_these_energies": {"chemical_potentials_from_elements_at_0_K_eV": {"Er": -9.56, "Ag": 0.0}, "in_equilibrium_with": ["elemental Ag", "solid Ag₄Mo₅O₁₇ (structure by analogy)", "solid Er₂Mo₃O₁₂ (structure by analogy)"]}, "unpaired_electrons_outside_4f_shells": {"+2": 0, "+1": 1}, "capture_of_a_carrier": {"charge_before": 1, "captures": "hole", "zero_phonon_line_eV": 2.15, "relaxation_energy_eV": 0.61, "mean_phonon_energy_meV": 73, "huang_rhys_factor": null, "classical_barrier_to_nonradiative_capture_eV": 0.98, "emission_peak_if_radiative_eV": 1.54, "emission_width_at_300_K_eV": 0.53}}, "structure": {"cell": {"a": 6.07, "b": 7.523, "c": 7.672, "alpha": 111.51, "beta": 92.5, "gamma": 113.14}, "sites": [["Ag", "2i", 0.2061, 0.2135, 0.2255], ["Ag", "2i", 0.2266, 0.7286, 0.5428], ["Mo", "2i", 0.2408, 0.7295, 0.0433], ["Mo", "2i", 0.3293, 0.3247, 0.7472], ["O", "2i", 0.075, 0.3789, 0.8928], ["O", "2i", 0.1388, 0.7502, 0.8383], ["O", "2i", 0.1669, 0.0537, 0.6667], ["O", "2i", 0.2501, 0.3902, 0.5647], ["O", "2i", 0.3571, 0.6409, 0.2682], ["O", "2i", 0.374, 0.9904, 0.2174], ["O", "2i", 0.4955, 0.3347, 0.0329]], "relaxed_in": "r²SCAN", "starting_structure": "a measured one from the Crystallography Open Database"}, "ground_state": {"method": "r²SCAN", "program": "our DFT code", "energy_above_hull_meV_per_atom": 0, "magnetic_order": "none"}, "notes_on_the_results": {"notes": ["Aligned by the mean electrostatic potential, HSE06's valence-band top lies 0.75 eV below r²SCAN's, and its conduction-band bottom 0.34 eV above r²SCAN's, whose gap is 2.00 eV with the supercell's settings. Unless it is said below, a deep level stays put while those edges move, so its depth changes by that edge's shift.", "At the level (+2/+1) the electron is localised on a single Mo (one with 6 O neighbours). Its energy is taken from the orbital that it fills, in the distorted cell with that orbital empty, since r²SCAN would spread it out, and moves with the conduction-band bottom from r²SCAN to HSE06. The level (+1/0) isn't given: a further electron may well be held like the one before it, but this method can't show how deeply. It isn't known whether the defect can turn negative.", "At a charge of +2, it has 7 O at 2.19 to 2.67 Å, where Ag had 6 O at 2.24 to 2.67 Å, and lies 0.3 Å off the site. At a charge of +1 the defect has the localised electron. 61% of its orbital is on one Mo, with 8% on one O nearby. The Mo's 6 bonds to O, of 1.72 to 2.22 Å, change by between −0.08 and +0.09 Å. Farther out, two O at 5.63 to 5.94 Å move most, by 0.44 to 0.48 Å.", "By these energies the crystal can't form from O₂ at 1000 K and 1 bar (−1.10 eV for O), so the growth that needs the least of that gas is taken, whether or not it is the best.", "At a charge of +1 the defect can capture a hole from the valence-band top, which frees 2.15 eV. The atoms then move, by 8.6 amu^½ Å in mass-weighted distance, and give 0.61 eV to phonons, so the emission peaks at 1.54 eV. Of that relaxation, 0.24 eV is the correction for the cell's size, mostly for the ions' polarisation beyond it. The motion and its forces are only those within the cell. By the forces that set off that motion, the phonons' mean energy is 73 meV, and so the Huang–Rhys factor is 8.3. That makes the band 0.50 eV wide at half its height in the cold, and 0.53 eV at 300 K. The two states' parabolas cross 0.98 eV up, which is the classical barrier to capture without light. Any error in HSE06's gap passes into these energies. Stiff modes rule the phonons' mean energy, and far softer ones the atoms' motion, so that Huang–Rhys factor can't be trusted. This isn't the light of a transition within Er's own d or f shells, which wasn't calculated. The hole is taken from its band's edge, though by this method it first traps itself in this crystal, by 0.35 eV, which would lower the zero-phonon line by as much. In our tests in GaN, this method's emission peaks were 0.15 to 0.9 eV too low.", "By this method an electron also traps itself in the perfect crystal, by 0.28 eV, so no more than the rest of its depth binds it to the defect.", "These numbers aren't settled, and are only for information. With the Fermi level at the valence-band top, the formation energy came out at 3.31 eV or less at a charge of 0. A bound isn't a run's energy, but that of the next charge with a weakly bound carrier added.", "With the Fermi level less than 0.90 eV above the valence-band top its energy is below zero, so it would form until it had pushed the Fermi level back.", "Another form of this crystal is 2 meV per atom lower, so this one may be unstable to a distortion that this supercell can't hold."]}, "run_times": {"this_property": ["Our DFT code, r²SCAN single point (22 atoms, 36 k-points): 15 s on 4 vCPUs (AMD EPYC).", "Our DFT code, HSE06 single point with band energies (22 atoms, 36 k-points, bands at 2 k-points): 2.8 min on 16 vCPUs (AMD EPYC).", "Our DFT code, r²SCAN single point with band energies (22 atoms, 64 k-points, bands at 4 k-points): 10 s on 16 vCPUs (AMD EPYC).", "Our DFT code, r²SCAN DFPT Γ-point phonons, permittivity and Born charges with their ground state (22 atoms, 64 k-points, further k-points of its own for the field's response): 92 s on 16 vCPUs (AMD EPYC).", "pydefect, finite-size charge corrections, 21 runs: 2 to 9 s each on 4 vCPUs, summing to 1.7 min.", "Its runs, timed or not, include those on the perfect crystal, and any on an element, but not those behind its hull of competing phases."]}}